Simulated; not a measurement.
{"material": "ScPd₂Ga on 4H-SiC(0001)", "family": "contacts to silicon carbide", "design": {"semiconductor": "4H-SiC", "face": "(0001)", "contact": "ScPd2Ga"}, "name": "ScPd₂Ga on 4H-SiC(0001)", "semiconductor": "4H-SiC", "semiconductor_face": "(0001)", "contact": "ScPd2Ga", "contact_structure": "relaxed from COD 1523491", "contact_space_group": "Fm-3m", "spin": "none, so any magnetic order is left out", "terminating_element": null, "segregated_element": null, "method": "Periodic cells of alternating semiconductor and contact, each with two interfaces and its own orientation of the contact, which takes the strain. The learned potential PET-MAD chose each cell's endings and arrangement. Our DFT code then relaxed all but the semiconductor's middle in r²SCAN (PAW, 480 eV). A barrier joins r²SCAN's Fermi level to the bulk's HSE06 band edges through the electrostatic potential in that middle, with spin–orbit coupling in the valence edge. It is the named face's, and the interface energy is the mean of that face's and the opposite one's. The interface energy is against the bulk semiconductor and the strained contact, whose strain energy is the learned potential's, at the chemical potentials given, which are in the middle of any range that is left free, and against the pure element for any added atoms. That with no reservoir has each cell at the potentials that favour it least, of those that the two crystals allow. A relaxation has settled once its forces are under 0.12 eV/Å and the next step promises under 0.03 eV, or once they are under 0.35 eV/Å and two steps have gained under 0.03 eV.", "check_against_measurements": {"summary": "This method failed its comparison with measurements on such contacts. Against 8 published barriers of cleanly laid or reacted contacts on bare 6H-SiC, it was 0.39 eV off (root mean square), and 0.18 eV too high on average. Seven more, on oxygen-covered 3C-SiC, were 0.71 eV too low. Over all 15, the difference between two contacts was 0.51 eV off, which is worse than the 0.41 eV of predicting none, and had the right sign in only 12 of 23 pairs that differ by 0.2 eV or more. Most compounds, and interface energies, are unchecked. The calculated gaps are 0.11 to 0.14 eV under the measured ones in Hara's thesis (Kyoto University). So these values are this method's, and aren't known to be a real contact's.", "properties": {}}, "notes": ["on this polar face the barrier is rough, as the potential's slope in the semiconductor's middle is followed in a straight line to the face", "every interface is clean and at 0 K; the search lets the outer 3 to 4 Å of each crystal mix, which for a reactive metal can take up most or all of the contact, as that may be only 11 Å thick", "the search is short and can miss the lowest arrangement, and the barriers have no image lowering or band bending", "the k-mesh is shifted to leave out the zone's centre, so states at a band's very edge aren't sampled; a negative barrier means that the Fermi level lies in the band, and its size is rough", "VASP supplied the band edges' small steps from the k-mesh to the true extrema, and the spin–orbit shift", "the search could add or remove outer atoms, so the element that meets the contact needn't be the one that usually ends this face"], "electron_barrier_eV": 1.62, "hole_barrier_eV": 1.52, "hse06_band_gap_eV": 3.14, "interface_energy_J_per_m2": 1.38, "interface_energy_with_no_reservoir_J_per_m2": 2.23, "values_are": "means over the cells", "cells_without_a_result": 0, "barrier_standard_error_eV": 0.19, "barrier_standard_error_is": "from the 0.27 eV by which such a contact's cells usually scatter", "chemical_potentials_against_the_elements_eV": {"Si": -0.36, "C": -0.36, "Sc": -1.2, "Pd": -0.6, "Ga": -1.2}, "cells": [{"contact_face": "(111)", "contact_strains_percent": [3.0, 3.0], "area_angstrom2": 73.7, "formula": "C81Ga12Pd32Sc16Si90", "electron_barrier_eV": 1.59, "hole_barrier_eV": 1.55, "interface_energy_J_per_m2": 1.38, "rough_electron_barrier_at_the_opposite_face_eV": 2.0, "k_mesh": [4, 4, 1], "largest_force_eV_per_angstrom": 0.113, "relaxation_settled": true, "thickest_mixed_layer_angstrom": 0.2, "contact_atoms": 60, "contact_atoms_over_3.6_angstrom_from_the_semiconductors": 37, "structure_from_the_learned_potential": {"lattice_angstrom": [[9.227, 0.0, 0.0], [-4.614, 7.991, 0.0], [-0.85, -3.031, 38.657]], "species": ["Ga", "Ga", "Ga", "Ga", "Pd", "Pd", "Pd", "Pd", "Sc", "Sc", "Sc", "Pd", "Pd", "Pd", "Sc", "Si", "Pd", "Si", "Si", "Si", "Si", "Si", "Si", "C", "C", "C", "C", "C", "C", "C", "C", "C", "Si", "Si", "Si", "Si", "Si", "Si", "Si", "Si", "Si", "C", "C", "C", "C", "C", "C", "C", "C", "C", "Si", "Si", "Si", "Si", "Si", "Si", "Si", "Si", "Si", "C", "C", "C", "C", "C", "C", "C", "C", "C", "Si", "Si", "Si", "Si", "Si", "Si", "Si", "Si", "Si", "C", "C", "C", "C", "C", "C", "C", "C", "C", "Si", "Si", "Si", "Si", "Si", "Si", "Si", "Si", "Si", "C", "C", "C", "C", "C", "C", "C", "C", "C", "Si", "Si", "Si", "Si", "Si", "Si", "Si", "Si", "Si", "C", "C", "C", "C", "C", "C", "C", "C", "C", "Si", "Si", "Si", "Si", "Si", "Si", "Si", "Si", "Si", "C", "C", "C", "C", "C", "C", "C", "C", "C", "Si", "Si", "Si", "Si", "Si", "Si", "Si", "Si", "Si", "C", "C", "C", "C", "C", "C", "C", "C", "C", "Si", "Si", "Si", "Si", "Si", "Si", "Si", "Si", "Si", "C", "C", "C", "C", "C", "C", "C", "C", "C", "Si", "Si", "Si", "Si", "Si", "Si", "Si", "Si", "Si", "Pd", "Si", "Si", "Pd", "Pd", "Pd", "Pd", "Sc", "Sc", "Sc", "Sc", "Pd", "Pd", "Pd", "Ga", "Ga", "Ga", "Ga", "Pd", "Pd", "Pd", "Pd", "Sc", "Sc", "Sc", "Sc", "Pd", "Pd", "Pd", "Pd", "Ga", "Ga", "Ga", "Ga", "Pd", "Pd", "Pd", "Pd", "Sc", "Sc", "Sc", "Sc", "Pd", "Pd", "Pd", "Pd"], "cartesian_positions_angstrom": [[1.568, 7.946, -16.219], [-0.821, 3.994, -16.141], [-3.068, 7.934, -16.049], [3.889, 3.98, -16.053], [6.146, 5.317, -15.299], [1.527, 4.578, -14.768], [3.199, 1.69, -14.723], [-0.13, 1.697, -14.746], [3.623, 6.781, -14.551], [6.16, 2.377, -14.608], [-0.539, 6.774, -14.604], [4.106, 4.142, -13.526], [-1.042, 4.147, -13.56], [-3.078, 7.677, -13.52], [1.53, 2.673, -12.688], [-3.083, 5.323, -12.614], [1.54, 7.981, -12.406], [7.568, 2.244, -12.223], [8.796, 0.112, -12.21], [0.298, 5.633, -12.219], [3.516, 0.095, -12.222], [4.743, 2.23, -12.222], [2.758, 5.632, -12.207], [6.149, 5.323, -10.591], [1.536, 2.662, -10.418], [-1.503, 7.988, -10.369], [0.014, 5.354, -10.364], [4.577, 7.991, -10.362], [7.67, 2.634, -10.368], [4.63, 2.63, -10.369], [3.055, 5.354, -10.358], [1.537, 7.989, -10.22], [-3.076, 7.091, -9.869], [-1.549, 4.443, -9.866], [4.62, 4.441, -9.867], [3.054, 1.785, -9.772], [0.019, 1.788, -9.767], [1.534, 4.412, -9.765], [0.017, 7.111, -9.694], [3.057, 7.111, -9.691], [6.15, 1.753, -9.694], [-1.549, 4.443, -7.936], [-3.076, 7.09, -7.938], [4.623, 4.443, -7.937], [3.076, 1.773, -7.876], [-0.003, 1.774, -7.873], [1.536, 4.439, -7.872], [-0.006, 7.098, -7.822], [3.08, 7.098, -7.82], [6.151, 1.78, -7.823], [1.538, 0.877, -7.263], [-0.008, 3.554, -7.261], [3.083, 3.554, -7.263], [-1.55, 6.207, -7.259], [6.151, 3.563, -7.258], [4.626, 6.206, -7.259], [7.694, 0.889, -7.218], [4.608, 0.889, -7.22], [1.537, 6.208, -7.218], [1.538, 6.212, -5.332], [4.612, 0.889, -5.333], [3.081, 3.554, -5.359], [4.62, 6.211, -5.356], [7.691, 0.888, -5.332], [6.152, 3.558, -5.356], [-1.544, 6.211, -5.356], [1.538, 0.881, -5.359], [-0.006, 3.554, -5.358], [3.08, 7.1, -4.725], [6.151, 1.78, -4.725], [4.616, 4.44, -4.728], [-3.076, 7.1, -4.728], [0.002, 1.776, -4.728], [-1.541, 4.441, -4.727], [-0.004, 7.1, -4.725], [3.073, 1.776, -4.728], [1.538, 4.436, -4.728], [3.076, 7.103, -2.836], [6.152, 1.776, -2.836], [4.614, 4.44, -2.836], [-3.076, 7.103, -2.836], [0.0, 1.776, -2.836], [-1.538, 4.44, -2.836], [0.0, 7.103, -2.836], [3.076, 1.776, -2.836], [1.538, 4.44, -2.836], [0.0, 0.0, -2.205], [7.69, 2.664, -2.205], [6.152, 5.327, -2.205], [-1.538, 7.991, -2.205], [1.538, 2.664, -2.205], [0.0, 5.327, -2.205], [1.538, 7.991, -2.205], [4.614, 2.664, -2.205], [3.076, 5.327, -2.205], [0.0, 0.0, -0.312], [7.69, 2.664, -0.312], [6.152, 5.327, -0.312], [-1.538, 7.991, -0.312], [1.538, 2.664, -0.312], [0.0, 5.327, -0.312], [1.538, 7.991, -0.312], [4.614, 2.664, -0.312], [3.076, 5.327, -0.312], [3.076, 7.103, 0.312], [6.152, 1.776, 0.312], [4.614, 4.44, 0.312], [-3.076, 7.103, 0.312], [0.0, 1.776, 0.312], [-1.538, 4.44, 0.312], [0.0, 7.103, 0.312], [3.076, 1.776, 0.312], [1.538, 4.44, 0.312], [3.076, 7.103, 2.199], [6.152, 1.776, 2.199], [4.614, 4.44, 2.199], [-3.076, 7.103, 2.199], [0.0, 1.776, 2.199], [-1.538, 4.44, 2.199], [0.0, 7.103, 2.199], [3.076, 1.776, 2.199], [1.538, 4.44, 2.199], [1.538, 6.215, 2.83], [4.614, 0.888, 2.83], [3.076, 3.552, 2.83], [4.614, 6.215, 2.83], [7.69, 0.888, 2.83], [6.152, 3.552, 2.83], [-1.538, 6.215, 2.83], [1.538, 0.888, 2.83], [0.0, 3.552, 2.83], [1.546, 6.217, 4.727], [4.62, 0.895, 4.73], [3.075, 3.554, 4.711], [4.604, 6.218, 4.724], [7.691, 0.888, 4.74], [6.151, 3.546, 4.73], [-1.536, 6.216, 4.731], [1.532, 0.897, 4.724], [0.004, 3.546, 4.727], [3.075, 7.11, 5.375], [6.16, 1.773, 5.376], [4.606, 4.438, 5.333], [-3.088, 7.112, 5.329], [-0.005, 1.776, 5.375], [-1.534, 4.428, 5.342], [0.013, 7.108, 5.341], [3.075, 1.785, 5.333], [1.542, 4.438, 5.34], [-3.096, 7.117, 7.206], [4.602, 4.436, 7.213], [3.075, 1.791, 7.213], [1.541, 4.44, 7.224], [0.022, 7.109, 7.228], [-1.53, 4.421, 7.23], [6.167, 1.769, 7.293], [-0.009, 1.775, 7.291], [3.074, 7.114, 7.291], [-1.538, 7.992, 7.776], [-3.075, 5.331, 7.777], [0.003, 5.328, 7.832], [4.62, 2.663, 7.858], [3.069, 5.328, 7.872], [1.536, 2.672, 7.872], [4.614, 7.993, 7.936], [1.538, 7.99, 7.956], [7.692, 2.667, 7.956], [-1.539, 7.99, 9.615], [-3.074, 5.332, 9.615], [-0.0, 5.329, 9.708], [4.622, 2.661, 9.752], [3.07, 5.323, 9.77], [1.54, 2.672, 9.769], [-4.6, 7.985, 9.906], [1.534, 7.986, 9.947], [7.693, 2.672, 9.947], [3.077, 1.746, 10.286], [4.642, 4.457, 10.289], [-3.001, 7.062, 10.327], [-1.562, 4.529, 10.389], [-0.088, 7.082, 10.39], [1.519, 4.452, 10.408], [3.093, 7.044, 10.573], [0.061, 1.794, 10.574], [6.105, 1.805, 10.586], [-1.672, 6.293, 12.301], [3.18, 0.829, 12.45], [5.49, 4.825, 12.456], [0.86, 4.831, 12.658], [3.321, 6.287, 12.913], [0.832, 1.971, 12.912], [5.405, 2.208, 12.937], [0.888, 7.465, 13.415], [-1.405, 3.496, 13.42], [2.992, 3.597, 13.671], [-3.744, 7.487, 13.746], [7.712, 0.879, 14.44], [5.307, 4.724, 14.814], [3.164, 1.017, 14.811], [-1.386, 6.125, 15.439], [3.196, 6.168, 15.557], [0.865, 2.13, 15.56], [5.478, 2.155, 15.494], [-1.456, 3.45, 16.152], [-3.503, 7.325, 16.486], [3.112, 3.517, 16.453], [0.897, 7.518, 16.143], [5.517, 4.712, 17.458], [7.973, 0.723, 17.093], [0.794, 4.864, 16.997], [3.277, 0.841, 17.455], [0.897, 2.153, 18.222], [-1.502, 6.181, 18.374], [5.844, 1.942, 17.963], [3.209, 6.14, 18.217], [-1.343, 3.467, 18.86], [-3.814, 7.525, 19.138], [2.961, 3.617, 19.025], [0.938, 7.409, 18.847], [5.274, 5.05, 20.076], [7.781, 0.833, 19.901], [0.694, 4.924, 19.802], [2.868, 0.893, 20.074], [2.997, 6.252, 21.064], [5.326, 2.248, 20.552], [-1.591, 6.244, 21.12], [0.697, 2.272, 21.064], [-1.737, 3.524, 21.417], [-3.935, 7.601, 21.778], [3.156, 3.505, 21.528], [0.692, 7.718, 21.401]]}, "structure_relaxed_in_r2scan": {"lattice_angstrom": [[9.227, 0.0, 0.0], [-4.614, 7.991, 0.0], [-0.815, -3.068, 38.622]], "species": ["Ga", "Ga", "Ga", "Ga", "Pd", "Pd", "Pd", "Pd", "Sc", "Sc", "Sc", "Pd", "Pd", "Pd", "Sc", "Si", "Pd", "Si", "Si", "Si", "Si", "Si", "Si", "C", "C", "C", "C", "C", "C", "C", "C", "C", "Si", "Si", "Si", "Si", "Si", "Si", "Si", "Si", "Si", "C", "C", "C", "C", "C", "C", "C", "C", "C", "Si", "Si", "Si", "Si", "Si", "Si", "Si", "Si", "Si", "C", "C", "C", "C", "C", "C", "C", "C", "C", "Si", "Si", "Si", "Si", "Si", "Si", "Si", "Si", "Si", "C", "C", "C", "C", "C", "C", "C", "C", "C", "Si", "Si", "Si", "Si", "Si", "Si", "Si", "Si", "Si", "C", "C", "C", "C", "C", "C", "C", "C", "C", "Si", "Si", "Si", "Si", "Si", "Si", "Si", "Si", "Si", "C", "C", "C", "C", "C", "C", "C", "C", "C", "Si", "Si", "Si", "Si", "Si", "Si", "Si", "Si", "Si", "C", "C", "C", "C", "C", "C", "C", "C", "C", "Si", "Si", "Si", "Si", "Si", "Si", "Si", "Si", "Si", "C", "C", "C", "C", "C", "C", "C", "C", "C", "Si", "Si", "Si", "Si", "Si", "Si", "Si", "Si", "Si", "C", "C", "C", "C", "C", "C", "C", "C", "C", "Si", "Si", "Si", "Si", "Si", "Si", "Si", "Si", "Si", "Pd", "Si", "Si", "Pd", "Pd", "Pd", "Pd", "Sc", "Sc", "Sc", "Sc", "Pd", "Pd", "Pd", "Ga", "Ga", "Ga", "Ga", "Pd", "Pd", "Pd", "Pd", "Sc", "Sc", "Sc", "Sc", "Pd", "Pd", "Pd", "Pd", "Ga", "Ga", "Ga", "Ga", "Pd", "Pd", "Pd", "Pd", "Sc", "Sc", "Sc", "Sc", "Pd", "Pd", "Pd", "Pd"], "cartesian_positions_angstrom": [[1.548, 7.97, -16.24], [-0.842, 4.021, -16.123], [-3.08, 7.928, -16.028], [3.888, 4.011, -16.031], [6.139, 5.326, -15.311], [1.536, 4.571, -14.76], [3.185, 1.705, -14.728], [-0.125, 1.698, -14.748], [3.618, 6.781, -14.519], [6.16, 2.384, -14.568], [-0.534, 6.777, -14.567], [4.133, 4.152, -13.523], [-1.05, 4.152, -13.565], [-3.072, 7.653, -13.521], [1.525, 2.67, -12.674], [-3.069, 5.317, -12.583], [1.555, 7.973, -12.43], [7.615, 2.248, -12.209], [8.826, 0.163, -12.205], [0.322, 5.588, -12.209], [3.497, 0.132, -12.212], [4.709, 2.228, -12.21], [2.73, 5.581, -12.204], [6.151, 5.324, -10.595], [1.536, 2.662, -10.411], [-1.502, 7.987, -10.368], [0.012, 5.354, -10.363], [4.58, 7.988, -10.364], [7.67, 2.636, -10.364], [4.633, 2.63, -10.368], [3.059, 5.352, -10.362], [1.538, 7.988, -10.247], [-3.074, 7.091, -9.869], [-1.55, 4.443, -9.861], [4.622, 4.44, -9.867], [3.056, 1.784, -9.766], [0.018, 1.785, -9.763], [1.536, 4.414, -9.762], [0.016, 7.108, -9.696], [3.061, 7.108, -9.698], [6.152, 1.756, -9.696], [-1.548, 4.442, -7.932], [-3.074, 7.091, -7.936], [4.622, 4.443, -7.935], [3.078, 1.772, -7.872], [-0.004, 1.774, -7.87], [1.538, 4.44, -7.869], [-0.003, 7.1, -7.826], [3.079, 7.099, -7.827], [6.152, 1.776, -7.826], [1.537, 0.88, -7.263], [-0.006, 3.554, -7.26], [3.082, 3.552, -7.262], [-1.548, 6.207, -7.261], [6.151, 3.561, -7.261], [4.626, 6.208, -7.263], [7.695, 0.888, -7.222], [4.609, 0.889, -7.222], [1.538, 6.207, -7.222], [1.538, 6.213, -5.335], [4.612, 0.888, -5.335], [3.082, 3.554, -5.357], [4.621, 6.211, -5.358], [7.691, 0.887, -5.334], [6.151, 3.557, -5.357], [-1.544, 6.211, -5.358], [1.538, 0.88, -5.358], [-0.006, 3.554, -5.355], [3.08, 7.1, -4.726], [6.152, 1.779, -4.726], [4.616, 4.44, -4.728], [-3.076, 7.1, -4.728], [0.002, 1.776, -4.729], [-1.541, 4.441, -4.728], [-0.004, 7.1, -4.726], [3.074, 1.776, -4.729], [1.538, 4.437, -4.729], [3.076, 7.103, -2.836], [6.152, 1.776, -2.836], [4.614, 4.44, -2.836], [-3.076, 7.103, -2.836], [0.0, 1.776, -2.836], [-1.538, 4.44, -2.836], [0.0, 7.103, -2.836], [3.076, 1.776, -2.836], [1.538, 4.44, -2.836], [0.0, 0.0, -2.205], [7.69, 2.664, -2.205], [6.152, 5.327, -2.205], [-1.538, 7.991, -2.205], [1.538, 2.664, -2.205], [0.0, 5.327, -2.205], [1.538, 7.991, -2.205], [4.614, 2.664, -2.205], [3.076, 5.327, -2.205], [0.0, 0.0, -0.312], [7.69, 2.664, -0.312], [6.152, 5.327, -0.312], [-1.538, 7.991, -0.312], [1.538, 2.664, -0.312], [0.0, 5.327, -0.312], [1.538, 7.991, -0.312], [4.614, 2.664, -0.312], [3.076, 5.327, -0.312], [3.076, 7.103, 0.312], [6.152, 1.776, 0.312], [4.614, 4.44, 0.312], [-3.076, 7.103, 0.312], [0.0, 1.776, 0.312], [-1.538, 4.44, 0.312], [0.0, 7.103, 0.312], [3.076, 1.776, 0.312], [1.538, 4.44, 0.312], [3.076, 7.103, 2.199], [6.152, 1.776, 2.199], [4.614, 4.44, 2.199], [-3.076, 7.103, 2.199], [0.0, 1.776, 2.199], [-1.538, 4.44, 2.199], [0.0, 7.103, 2.199], [3.076, 1.776, 2.199], [1.538, 4.44, 2.199], [1.538, 6.215, 2.83], [4.614, 0.888, 2.83], [3.076, 3.552, 2.83], [4.614, 6.215, 2.83], [7.69, 0.888, 2.83], [6.152, 3.552, 2.83], [-1.538, 6.215, 2.83], [1.538, 0.888, 2.83], [0.0, 3.552, 2.83], [1.548, 6.214, 4.726], [4.623, 0.89, 4.73], [3.079, 3.55, 4.711], [4.61, 6.215, 4.725], [7.694, 0.886, 4.738], [6.154, 3.543, 4.73], [-1.532, 6.213, 4.733], [1.537, 0.891, 4.725], [0.007, 3.544, 4.727], [3.078, 7.107, 5.372], [6.164, 1.769, 5.375], [4.611, 4.435, 5.336], [-3.083, 7.108, 5.336], [-0.001, 1.772, 5.372], [-1.53, 4.424, 5.346], [0.017, 7.105, 5.347], [3.079, 1.781, 5.336], [1.547, 4.435, 5.34], [-3.089, 7.112, 7.212], [4.61, 4.434, 7.214], [3.08, 1.783, 7.214], [1.548, 4.434, 7.222], [0.024, 7.105, 7.232], [-1.526, 4.419, 7.231], [6.169, 1.766, 7.293], [-0.002, 1.773, 7.288], [3.078, 7.108, 7.288], [-1.533, 7.986, 7.792], [-3.068, 5.327, 7.793], [0.01, 5.323, 7.831], [4.622, 2.66, 7.861], [3.076, 5.322, 7.871], [1.544, 2.667, 7.872], [4.618, 7.99, 7.935], [1.542, 7.985, 7.954], [7.697, 2.665, 7.954], [-1.528, 7.978, 9.637], [-3.059, 5.326, 9.638], [0.019, 5.317, 9.706], [4.628, 2.656, 9.754], [3.081, 5.315, 9.769], [1.551, 2.666, 9.77], [-4.597, 7.982, 9.891], [1.537, 7.978, 9.943], [7.702, 2.672, 9.942], [3.091, 1.743, 10.291], [4.65, 4.444, 10.291], [-3.006, 7.064, 10.354], [-1.534, 4.524, 10.41], [-0.071, 7.059, 10.409], [1.542, 4.438, 10.4], [3.102, 7.044, 10.569], [0.065, 1.784, 10.569], [6.118, 1.796, 10.575], [-1.693, 6.304, 12.306], [3.079, 0.867, 12.451], [5.401, 4.89, 12.452], [0.798, 4.867, 12.617], [3.274, 6.3, 12.921], [0.795, 2.003, 12.921], [5.346, 2.244, 12.911], [0.86, 7.511, 13.396], [-1.458, 3.494, 13.401], [2.931, 3.633, 13.718], [-3.813, 7.527, 13.729], [7.665, 0.904, 14.427], [5.356, 4.762, 14.782], [3.163, 0.968, 14.781], [-1.403, 6.136, 15.418], [3.23, 6.173, 15.552], [0.88, 2.103, 15.553], [5.44, 2.182, 15.452], [-1.44, 3.452, 16.165], [-3.536, 7.362, 16.474], [3.208, 3.47, 16.46], [0.902, 7.508, 16.159], [5.54, 4.747, 17.431], [7.927, 0.747, 17.101], [0.821, 4.851, 16.979], [3.268, 0.812, 17.43], [0.904, 2.119, 18.191], [-1.473, 6.172, 18.334], [5.752, 2.001, 17.945], [3.231, 6.146, 18.193], [-1.335, 3.447, 18.86], [-3.847, 7.545, 19.142], [2.971, 3.609, 18.986], [0.959, 7.416, 18.855], [5.283, 5.028, 20.075], [7.693, 0.883, 19.891], [0.689, 4.926, 19.777], [2.892, 0.896, 20.074], [3.039, 6.272, 21.042], [5.324, 2.248, 20.557], [-1.616, 6.257, 21.083], [0.698, 2.219, 21.043], [-1.692, 3.543, 21.436], [-3.912, 7.58, 21.814], [3.091, 3.54, 21.502], [0.698, 7.676, 21.433]]}}, {"contact_face": "(111)", "contact_strains_percent": [4.9, 4.9], "area_angstrom2": 57.4, "formula": "C63Ga9Pd24Sc12Si70", "electron_barrier_eV": 1.64, "hole_barrier_eV": 1.49, "interface_energy_J_per_m2": 1.37, "rough_electron_barrier_at_the_opposite_face_eV": 1.37, "k_mesh": [4, 4, 1], "largest_force_eV_per_angstrom": 0.117, "relaxation_settled": true, "thickest_mixed_layer_angstrom": 0.0, "contact_atoms": 45, "contact_atoms_over_3.6_angstrom_from_the_semiconductors": 28, "structure_from_the_learned_potential": {"lattice_angstrom": [[-1.538, 7.991, 0.0], [-6.152, -5.327, 0.0], [0.864, -1.045, 37.896]], "species": ["Ga", "Ga", "Ga", "Pd", "Pd", "Pd", "Sc", "Sc", "Sc", "Pd", "Pd", "Pd", "Si", "Si", "Si", "Si", "Si", "Si", "Si", "C", "C", "C", "C", "C", "C", "C", "Si", "Si", "Si", "Si", "Si", "Si", "Si", "C", "C", "C", "C", "C", "C", "C", "Si", "Si", "Si", "Si", "Si", "Si", "Si", "C", "C", "C", "C", "C", "C", "C", "Si", "Si", "Si", "Si", "Si", "Si", "Si", "C", "C", "C", "C", "C", "C", "C", "Si", "Si", "Si", "Si", "Si", "Si", "Si", "C", "C", "C", "C", "C", "C", "C", "Si", "Si", "Si", "Si", "Si", "Si", "Si", "C", "C", "C", "C", "C", "C", "C", "Si", "Si", "Si", "Si", "Si", "Si", "Si", "C", "C", "C", "C", "C", "C", "C", "Si", "Si", "Si", "Si", "Si", "Si", "Si", "C", "C", "C", "C", "C", "C", "C", "Si", "Si", "Si", "Si", "Si", "Si", "Si", "C", "C", "C", "C", "C", "C", "C", "Si", "Si", "Si", "Si", "Si", "Si", "Si", "Pd", "Pd", "Pd", "Pd", "Pd", "Pd", "Sc", "Sc", "Sc", "Ga", "Ga", "Ga", "Pd", "Pd", "Pd", "Sc", "Sc", "Sc", "Pd", "Pd", "Pd", "Ga", "Ga", "Ga", "Pd", "Pd", "Pd", "Sc", "Sc", "Sc", "Pd", "Pd", "Pd"], "cartesian_positions_angstrom": [[-1.93, 5.201, -16.15], [-4.986, -3.764, -16.223], [-3.68, 0.864, -16.127], [-3.013, -1.775, -16.014], [-6.179, 1.811, -15.278], [-1.858, 2.773, -15.088], [-5.366, -1.139, -14.61], [-4.199, 4.078, -14.389], [-1.424, -0.233, -14.496], [-5.752, -3.753, -13.672], [-1.561, 5.211, -13.538], [-3.771, 1.359, -13.561], [-1.576, 2.689, -12.627], [-5.791, 0.331, -12.252], [-7.438, 2.286, -12.266], [-4.334, -2.554, -12.237], [-3.126, -0.381, -12.192], [-3.407, 5.567, -12.198], [-5.026, 2.773, -12.164], [-1.55, 2.663, -10.588], [-6.085, 0.019, -10.378], [-3.078, -0.016, -10.345], [-1.545, 7.924, -10.385], [-3.102, 5.339, -10.355], [-4.61, -2.668, -10.365], [-4.652, 2.698, -10.325], [-1.522, 4.436, -9.872], [-6.173, -3.574, -9.866], [-3.079, 1.792, -9.839], [-4.605, -0.897, -9.714], [-1.541, -0.892, -9.716], [-4.623, 4.451, -9.7], [-6.154, 1.77, -9.693], [-1.532, 4.429, -7.941], [-6.164, -3.554, -7.937], [-3.066, 1.781, -7.921], [-4.61, -0.892, -7.848], [-1.538, -0.892, -7.847], [-4.618, 4.445, -7.839], [-6.154, 1.772, -7.835], [-6.159, -1.784, -7.263], [-3.066, 3.549, -7.259], [-1.536, 0.894, -7.255], [-1.54, 6.197, -7.239], [-4.601, 0.891, -7.238], [-6.166, 3.557, -7.238], [-3.075, -1.775, -7.209], [-1.537, 0.891, -5.357], [-3.072, 3.55, -5.36], [-6.156, -1.779, -5.36], [-1.538, 6.204, -5.348], [-3.075, -1.774, -5.33], [-4.606, 0.891, -5.348], [-6.159, 3.556, -5.348], [-6.154, -3.549, -4.722], [-1.538, 4.434, -4.722], [-4.617, -0.888, -4.723], [-6.152, 1.775, -4.726], [-1.534, -0.887, -4.722], [-3.072, 1.777, -4.723], [-4.613, 4.438, -4.724], [-6.152, -3.552, -2.836], [-1.538, 4.44, -2.836], [-4.614, -0.888, -2.836], [-6.152, 1.776, -2.836], [-1.538, -0.888, -2.836], [-3.076, 1.776, -2.836], [-4.614, 4.44, -2.836], [-4.614, -2.664, -2.205], [-6.152, 0.0, -2.205], [-3.076, 0.0, -2.205], [-4.614, 2.664, -2.205], [0.0, 0.0, -2.205], [-1.538, 2.664, -2.205], [-3.076, 5.327, -2.205], [-4.614, -2.664, -0.312], [-6.152, 0.0, -0.312], [-3.076, 0.0, -0.312], [-4.614, 2.664, -0.312], [0.0, 0.0, -0.312], [-1.538, 2.664, -0.312], [-3.076, 5.327, -0.312], [-6.152, -3.552, 0.312], [-1.538, 4.44, 0.312], [-4.614, -0.888, 0.312], [-6.152, 1.776, 0.312], [-1.538, -0.888, 0.312], [-3.076, 1.776, 0.312], [-4.614, 4.44, 0.312], [-6.152, -3.552, 2.199], [-1.538, 4.44, 2.199], [-4.614, -0.888, 2.199], [-6.152, 1.776, 2.199], [-1.538, -0.888, 2.199], [-3.076, 1.776, 2.199], [-4.614, 4.44, 2.199], [-1.538, 0.888, 2.83], [-3.076, 3.552, 2.83], [-6.152, -1.776, 2.83], [-1.538, 6.215, 2.83], [-3.076, -1.776, 2.83], [-4.614, 0.888, 2.83], [-6.152, 3.552, 2.83], [-1.539, 0.889, 4.729], [-3.079, 3.548, 4.726], [-6.152, -1.774, 4.729], [-1.538, 6.218, 4.73], [-3.07, -1.775, 4.726], [-4.612, 0.891, 4.73], [-6.156, 3.561, 4.725], [-6.16, -3.548, 5.356], [-1.545, 4.436, 5.343], [-4.605, -0.888, 5.343], [-6.152, 1.787, 5.342], [-1.536, -0.882, 5.359], [-3.072, 1.773, 5.361], [-4.613, 4.44, 5.344], [-6.152, 1.792, 7.229], [-4.6, -0.892, 7.231], [-1.548, 4.433, 7.231], [-4.613, 4.438, 7.225], [-6.163, -3.546, 7.254], [-1.533, -0.879, 7.26], [-3.069, 1.768, 7.265], [-6.152, 0.002, 7.786], [-4.613, -2.674, 7.854], [-4.602, 2.667, 7.867], [-3.085, 5.332, 7.863], [-7.686, 2.677, 7.894], [-1.546, 2.667, 7.911], [-3.071, -0.005, 7.909], [-6.154, 0.0, 9.643], [-4.621, -2.687, 9.74], [-4.59, 2.664, 9.761], [-3.095, 5.343, 9.752], [-7.669, 2.69, 9.831], [-1.563, 2.681, 9.859], [-3.071, -0.02, 9.86], [-6.107, 1.751, 10.318], [-4.665, -0.927, 10.326], [-1.54, 4.515, 10.356], [-4.618, 4.435, 10.447], [-6.158, -3.511, 10.513], [-1.494, -0.897, 10.502], [-3.102, 1.76, 10.554], [-6.083, 0.044, 12.103], [-1.477, 0.879, 12.778], [-5.576, -2.598, 12.74], [-2.436, 6.23, 12.735], [-4.592, 4.387, 12.823], [-4.035, 1.729, 12.886], [-3.483, -0.882, 12.975], [-6.643, 2.691, 13.089], [-1.957, 3.52, 13.074], [-5.582, 0.498, 14.609], [-0.439, 1.8, 14.944], [-3.48, 5.308, 14.853], [-4.629, -1.814, 15.391], [-1.557, 7.134, 15.533], [-3.137, 2.728, 15.443], [-1.184, 4.291, 16.546], [-2.639, 0.173, 16.036], [-5.533, 3.525, 16.365], [-3.762, 5.872, 17.153], [-5.212, 0.822, 17.112], [-0.343, 1.517, 17.458], [-4.67, -1.815, 17.964], [-1.524, 6.959, 18.098], [-3.032, 2.16, 18.134], [-0.879, 3.694, 19.199], [-2.495, -0.239, 19.194], [-5.605, 2.936, 19.092], [-3.463, 4.792, 19.409], [-5.119, 0.401, 19.947], [-0.481, 1.257, 20.238], [-4.435, -2.366, 20.443], [-1.441, 6.503, 20.633], [-3.135, 2.295, 20.788]]}, "structure_relaxed_in_r2scan": {"lattice_angstrom": [[-1.538, 7.991, 0.0], [-6.152, -5.327, 0.0], [0.885, -0.972, 37.853]], "species": ["Ga", "Ga", "Ga", "Pd", "Pd", "Pd", "Sc", "Sc", "Sc", "Pd", "Pd", "Pd", "Si", "Si", "Si", "Si", "Si", "Si", "Si", "C", "C", "C", "C", "C", "C", "C", "Si", "Si", "Si", "Si", "Si", "Si", "Si", "C", "C", "C", "C", "C", "C", "C", "Si", "Si", "Si", "Si", "Si", "Si", "Si", "C", "C", "C", "C", "C", "C", "C", "Si", "Si", "Si", "Si", "Si", "Si", "Si", "C", "C", "C", "C", "C", "C", "C", "Si", "Si", "Si", "Si", "Si", "Si", "Si", "C", "C", "C", "C", "C", "C", "C", "Si", "Si", "Si", "Si", "Si", "Si", "Si", "C", "C", "C", "C", "C", "C", "C", "Si", "Si", "Si", "Si", "Si", "Si", "Si", "C", "C", "C", "C", "C", "C", "C", "Si", "Si", "Si", "Si", "Si", "Si", "Si", "C", "C", "C", "C", "C", "C", "C", "Si", "Si", "Si", "Si", "Si", "Si", "Si", "C", "C", "C", "C", "C", "C", "C", "Si", "Si", "Si", "Si", "Si", "Si", "Si", "Pd", "Pd", "Pd", "Pd", "Pd", "Pd", "Sc", "Sc", "Sc", "Ga", "Ga", "Ga", "Pd", "Pd", "Pd", "Sc", "Sc", "Sc", "Pd", "Pd", "Pd", "Ga", "Ga", "Ga", "Pd", "Pd", "Pd", "Sc", "Sc", "Sc", "Pd", "Pd", "Pd"], "cartesian_positions_angstrom": [[-1.889, 5.142, -16.131], [-5.072, -3.806, -16.15], [-3.649, 0.837, -16.096], [-3.02, -1.766, -15.936], [-6.172, 1.775, -15.242], [-1.772, 2.717, -15.037], [-5.376, -1.138, -14.596], [-4.17, 4.047, -14.403], [-1.364, -0.235, -14.518], [-5.646, -3.81, -13.574], [-1.562, 5.224, -13.525], [-3.774, 1.353, -13.557], [-1.52, 2.677, -12.591], [-5.818, 0.354, -12.238], [-7.49, 2.252, -12.228], [-4.314, -2.495, -12.213], [-3.095, -0.363, -12.196], [-3.407, 5.543, -12.191], [-5.071, 2.746, -12.187], [-1.544, 2.667, -10.589], [-6.086, 0.025, -10.373], [-3.08, -0.016, -10.346], [-1.552, 7.922, -10.367], [-3.102, 5.343, -10.348], [-4.6, -2.655, -10.355], [-4.668, 2.705, -10.345], [-1.519, 4.44, -9.869], [-6.17, -3.569, -9.864], [-3.085, 1.798, -9.854], [-4.606, -0.889, -9.707], [-1.548, -0.891, -9.704], [-4.623, 4.453, -9.7], [-6.156, 1.773, -9.686], [-1.535, 4.434, -7.934], [-6.164, -3.552, -7.932], [-3.072, 1.788, -7.926], [-4.613, -0.887, -7.84], [-1.542, -0.888, -7.838], [-4.619, 4.447, -7.837], [-6.154, 1.776, -7.83], [-6.162, -1.781, -7.262], [-3.069, 3.552, -7.259], [-1.542, 0.9, -7.258], [-1.54, 6.202, -7.238], [-4.603, 0.897, -7.238], [-6.167, 3.56, -7.239], [-3.078, -1.773, -7.21], [-1.54, 0.893, -5.358], [-3.074, 3.551, -5.358], [-6.157, -1.777, -5.36], [-1.54, 6.206, -5.346], [-3.078, -1.774, -5.331], [-4.608, 0.894, -5.346], [-6.162, 3.558, -5.348], [-6.158, -3.548, -4.722], [-1.54, 4.435, -4.722], [-4.618, -0.886, -4.723], [-6.154, 1.777, -4.726], [-1.538, -0.886, -4.723], [-3.073, 1.779, -4.722], [-4.615, 4.439, -4.724], [-6.152, -3.552, -2.836], [-1.538, 4.44, -2.836], [-4.614, -0.888, -2.836], [-6.152, 1.776, -2.836], [-1.538, -0.888, -2.836], [-3.076, 1.776, -2.836], [-4.614, 4.44, -2.836], [-4.614, -2.664, -2.205], [-6.152, 0.0, -2.205], [-3.076, 0.0, -2.205], [-4.614, 2.664, -2.205], [0.0, 0.0, -2.205], [-1.538, 2.664, -2.205], [-3.076, 5.327, -2.205], [-4.614, -2.664, -0.312], [-6.152, 0.0, -0.312], [-3.076, 0.0, -0.312], [-4.614, 2.664, -0.312], [0.0, 0.0, -0.312], [-1.538, 2.664, -0.312], [-3.076, 5.327, -0.312], [-6.152, -3.552, 0.312], [-1.538, 4.44, 0.312], [-4.614, -0.888, 0.312], [-6.152, 1.776, 0.312], [-1.538, -0.888, 0.312], [-3.076, 1.776, 0.312], [-4.614, 4.44, 0.312], [-6.152, -3.552, 2.199], [-1.538, 4.44, 2.199], [-4.614, -0.888, 2.199], [-6.152, 1.776, 2.199], [-1.538, -0.888, 2.199], [-3.076, 1.776, 2.199], [-4.614, 4.44, 2.199], [-1.538, 0.888, 2.83], [-3.076, 3.552, 2.83], [-6.152, -1.776, 2.83], [-1.538, 6.215, 2.83], [-3.076, -1.776, 2.83], [-4.614, 0.888, 2.83], [-6.152, 3.552, 2.83], [-1.54, 0.886, 4.726], [-3.079, 3.543, 4.723], [-6.152, -1.776, 4.724], [-1.54, 6.215, 4.726], [-3.069, -1.778, 4.722], [-4.614, 0.887, 4.725], [-6.156, 3.556, 4.721], [-6.16, -3.551, 5.354], [-1.545, 4.433, 5.343], [-4.605, -0.892, 5.341], [-6.153, 1.782, 5.341], [-1.537, -0.886, 5.36], [-3.075, 1.768, 5.361], [-4.613, 4.436, 5.346], [-6.152, 1.785, 7.224], [-4.602, -0.898, 7.223], [-1.552, 4.431, 7.227], [-4.612, 4.433, 7.227], [-6.167, -3.551, 7.246], [-1.536, -0.883, 7.26], [-3.074, 1.762, 7.262], [-6.152, -0.006, 7.788], [-4.618, -2.682, 7.852], [-4.604, 2.662, 7.872], [-3.086, 5.33, 7.874], [-7.684, 2.672, 7.887], [-1.552, 2.666, 7.905], [-3.077, -0.015, 7.91], [-6.149, -0.009, 9.641], [-4.624, -2.698, 9.728], [-4.593, 2.657, 9.769], [-3.093, 5.34, 9.764], [-7.669, 2.68, 9.81], [-1.565, 2.677, 9.829], [-3.08, -0.03, 9.85], [-6.114, 1.741, 10.302], [-4.669, -0.944, 10.34], [-1.534, 4.502, 10.362], [-4.624, 4.434, 10.441], [-6.17, -3.518, 10.494], [-1.495, -0.891, 10.509], [-3.092, 1.75, 10.553], [-6.086, 0.094, 12.136], [-1.449, 0.927, 12.601], [-5.564, -2.551, 12.724], [-2.452, 6.262, 12.795], [-4.599, 4.386, 12.824], [-4.01, 1.743, 12.949], [-3.473, -0.837, 12.965], [-6.654, 2.703, 13.075], [-1.938, 3.552, 13.081], [-5.518, 0.575, 14.625], [-0.458, 1.797, 14.858], [-3.522, 5.287, 14.857], [-4.668, -1.763, 15.385], [-1.561, 7.129, 15.544], [-3.106, 2.746, 15.546], [-1.146, 4.362, 16.541], [-2.632, 0.121, 16.121], [-5.58, 3.545, 16.396], [-3.732, 5.751, 17.173], [-5.144, 0.871, 17.112], [-0.505, 1.618, 17.346], [-4.646, -1.792, 17.942], [-1.555, 7.02, 18.083], [-3.042, 2.123, 18.197], [-0.852, 3.706, 19.192], [-2.496, -0.335, 19.19], [-5.601, 2.884, 19.126], [-3.422, 4.738, 19.452], [-5.098, 0.377, 19.963], [-0.462, 1.273, 20.176], [-4.39, -2.384, 20.411], [-1.434, 6.54, 20.613], [-3.07, 2.273, 20.826]]}}], "notes_on_the_results": {"notes": ["the search could add or remove atoms at the chemical potentials given, as if from a reservoir, and the interface energy includes what that gained; had the two crystals been their only source, with pure elements left over, the same cells would give 2.23 J/m², or less if those elements reacted in turn"]}, "run_times": ["structure search with the learned potential PET-MAD, 2 runs (178 to 231 atoms): 951 to 1,362 s each on 16 vCPUs (AMD EPYC).", "r²SCAN relaxation in our DFT code, 2 runs (178 to 231 atoms): 230 to 548 s each on 16 vCPUs (AMD EPYC, Intel Xeon).", "r²SCAN single point in our DFT code (231 atoms): 1,141 s on 16 vCPUs (AMD EPYC).", "r²SCAN single point in our DFT code (178 atoms): 196 s on 16 vCPUs (AMD EPYC)."]}